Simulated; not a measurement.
{"formula": "Mn3Ir", "space_group": "Pm-3m", "property": "the formation energy and the cohesive energy", "method": {"name": "the RPA on formation and cohesion, starting from the crystal as relaxed in r²SCAN", "program": "VASP 6.6.1", "as_run": ["VASP calculated the energy by the RPA, with exact exchange, on r²SCAN's orbitals, for the structure that r²SCAN relaxed, and moved no atom."], "by_quantity": ["formation energy: RPA; from α-Mn", "cohesive energy: RPA"], "in_general": "Exact exchange plus correlation in the random-phase approximation (RPA), on r²SCAN's orbitals, for the relaxed crystal, its elements and most free atoms, without vibrations. It takes metals and magnets. In our tests it missed 41 measured formation enthalpies by 0.05 eV per atom on average, and r²SCAN by 0.07. Twelve light insulators' cohesive energies were 0.1 to 0.4 eV per atom below the measurements in Goldzak et al. (2022). VASP gives the exchange and correlation energies. In a second check, our DFT code repeats them for the crystal and most elements, but no free atom. Our own scripts combine and extrapolate runs with several cutoffs, k-meshes, boxes and frozen cores.", "caveats": ["In our two tests on magnetic alloys the RPA was no surer than r²SCAN: both came within 0.02 eV per atom of CoPt's measured formation enthalpy, and bound FePt about 0.1 too strongly.", "The error is judged from the changes with the k-mesh and from tests against a second program. The cohesive energy's error also has an allowance for the free atoms, which is largest, and partly a guess, for an open d shell. Both errors leave out the RPA's own error.", "The RPA's orbitals, r²SCAN's and not PBEsol's, were chosen here partly because they matched measured energies and volumes slightly better, in tests that may have included this crystal."]}, "notes": ["VASP calculated the energy by the RPA, with exact exchange, on r²SCAN's orbitals, for the structure that r²SCAN relaxed, and moved no atom.", "In our two tests on magnetic alloys the RPA was no surer than r²SCAN: both came within 0.02 eV per atom of CoPt's measured formation enthalpy, and bound FePt about 0.1 too strongly.", "Each code has its own such shift, which cancels in a formation energy as far as the atoms keep their elements' moments.", "The error is judged from the changes with the k-mesh and from tests against a second program. The cohesive energy's error also has an allowance for the free atoms, which is largest, and partly a guess, for an open d shell. Both errors leave out the RPA's own error. The calculations went as far as 96 k-points for Mn₃Ir, with reduced cutoffs on the finest mesh."], "values": {"formation_energy_by_the_RPA_in_eV_per_atom": "-0.35 (from α-Mn)", "cohesive_energy_by_the_RPA_in_eV_per_atom": 4.0}, "structure": {"cell": {"a": 3.817}, "sites": [["Mn", "3c", 0, 0.5, 0.5], ["Ir", "1a", 0, 0, 0]], "relaxed_in": "r²SCAN", "starting_structure": "a calculated one from the Alexandria database"}, "notes_on_the_results": {"notes": ["Formation energy by the RPA: −0.35 ± 0.06 eV per atom, from α-Mn (space group I-43m) and fcc Ir (space group Fm-3m), whose energies were found beforehand. That form of Mn is over our size limit for this set-up of the RPA, so its energy is taken as that of antiferromagnetic γ-Mn (space group I4/mmm), less the 64 meV per atom by which PBE puts that above it. r²SCAN makes the moments of metallic Mn too large, so the magnetic part of its energy is the RPA's on PBEsol's orbitals, which in VASP lowers the metal's energy by 0.03 eV for each Mn atom. Solid Ir is as r²SCAN+rVV10 relaxed it, and Mn as PBE did.", "r²SCAN itself gives a formation energy of −0.363 eV per atom, from antiferromagnetic δ-Mn (space group Im-3m, lower in r²SCAN than its usual form). From the RPA's forms of the elements it would give about −0.45.", "Cohesive energy by the RPA: 4.00 ± 0.12 eV per atom, from free atoms, without zero-point motion. For comparison, it gives 2.46 for α-Mn and 7.2 ± 0.3 for fcc Ir, in eV per atom.", "r²SCAN itself gives a cohesive energy of 4.57 eV per atom. All of these leave out spin–orbit coupling, which lowers a free atom of Ir, whose shell is open. That alone would make a measured cohesive energy lower, by up to about 0.18 eV per atom.", "Mn₃Ir was run with spin, in the magnetic order that it was relaxed in, and r²SCAN's orbitals give it up to 3.6 μB on an atom.", "The energy of Mn₃Ir is lowered by an estimated 0.02 eV per atom, in step with its pure elements' when their magnetism is taken from PBEsol's orbitals, which give truer moments."], "on_the_method": {"uncertainty_of_the_calculation": {"formation energy": "0.06 eV per atom", "cohesive energy": "0.12 eV per atom"}}}, "run_times": {"this_calculation": ["Choice of k-meshes: 1 s on 4 vCPUs (Intel Xeon).", "VASP, r²SCAN ground state, 2 runs (4 atoms, spin-polarised): 30 s (3×3×3 k-mesh) and 7.6 min (18×18×18 k-mesh) on 16 vCPUs (AMD EPYC).", "VASP, RPA@r²SCAN total energy with its ground state (4 atoms, 3×3×3 k-mesh, 460 eV cutoff, all bands, 307 eV response cutoff, spin-polarised): 12 min on 32 vCPUs (Intel Xeon).", "VASP, RPA@r²SCAN total energy at reduced cutoffs with its ground state, 2 runs (4 atoms, 380 eV cutoff, bands to 220 eV, 150 eV response cutoff, spin-polarised): 2.3 min (3×3×3 k-mesh) and 4.6 min (45 k-points) on 16 vCPUs.", "VASP, RPA@r²SCAN total energy at reduced cutoffs with its ground state (4 atoms, 96 k-points, 380 eV cutoff, bands to 220 eV, 150 eV response cutoff, spin-polarised): 20 min on 32 vCPUs (AMD EPYC).", "Together these used 21 vCPU-hours."]}}